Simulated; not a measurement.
{"formula": "Mg4In15Ga", "space_group": "P4/mmm", "property": "orbital make-up of the electronic states", "method": {"name": "r²SCAN, with Löwdin's projections of the states", "program": "our DFT code", "known_error": "In our tests on 61 crystals, our DFT code and VASP agreed within 0.05 eV on a centre and 1 point on a share nine times in ten, but another choice of orbitals often changes a share by 10 to 60% of itself, and typically moves a centre by 0.1 eV, or by 0.3 for an early metal's d and 0.7 for a metal's p."}, "notes": ["Our DFT code projects the states on free atoms' orbitals, made orthogonal by Löwdin's method, and our own script averages over energy, so counts and shares are approximate.", "A shell's centre is the mean energy of the middle 80% of its filled states, over all its element's atoms, and its marks are the means around their 10% and 90% points. Its count includes its share of the bonds, so a formally empty shell has one too.", "Energies are from the Fermi level, and states are counted down to −17 eV. A shell may have gaps between its marks, so its centre is a mean and needn't be a level. Weight in a distant band can pull a mark far out, and the centre too.", "Densities of states are of both spins, and are converged to about 5%, except beside narrow peaks and in dips. Those at the Fermi level are averaged over about 0.1 eV, so beside a steep edge they take in its tail.", "The rest of the states lies in shells that aren't named, such as most elements' outer s, or in no orbital, as between the atoms. Most metals' empty p shells aren't projected on, so their neighbours' counts and shares take in part of that weight.", "These states are calculated without spin–orbit coupling, which would split In 5p."], "structure": {"cell": {"a": 4.588, "c": 23.094}, "sites": [["Mg", "2g", 0, 0, 0.2002], ["Mg", "2g", 0, 0, 0.4], ["In", "1c", 0.5, 0.5, 0], ["In", "2e", 0, 0.5, 0.5], ["In", "2h", 0.5, 0.5, 0.2003], ["In", "2h", 0.5, 0.5, 0.4002], ["In", "4i", 0, 0.5, 0.0997], ["In", "4i", 0, 0.5, 0.3002], ["Ga", "1a", 0, 0, 0]], "relaxed_in": "r²SCAN", "starting_structure": "a calculated one from the Alexandria database"}, "values": {"filled_shells": {"In 5s": {"electrons_per_atom": 1.3, "centre_eV": -4.87, "lower_mark_eV": -8.6, "upper_mark_eV": -1.0}, "In 5p": {"electrons_per_atom": 2.0, "centre_eV": -3.52, "lower_mark_eV": -7.7, "upper_mark_eV": -0.6}, "Ga 4s": {"electrons_per_atom": 1.5, "centre_eV": -4.76, "lower_mark_eV": -8.7, "upper_mark_eV": -1.0}, "Ga 4p": {"electrons_per_atom": 1.7, "centre_eV": -3.65, "lower_mark_eV": -8.1, "upper_mark_eV": -0.6}}, "states_at_the_fermi_level_per_eV_per_atom": 0.39, "mean_states_per_eV_per_atom_in_ranges_from_the_fermi_level": {"−1.5 to 0 eV": 0.4, "−0.3 to 0 eV": 0.4, "0 to 0.3 eV": 0.39, "0 to 1.5 eV": 0.43}, "shares_at_the_fermi_level_percent": {"In 5p": 59, "In 5s": 25, "Ga 4p": 4, "Ga 4s": 2, "the rest": 11}, "states_at_the_fermi_level_per_eV_per_atom_of_its_element": {"In 5s": 0.13, "In 5p": 0.3, "Ga 4s": 0.15, "Ga 4p": 0.3}}, "ground_state": {"method": "r²SCAN", "program": "our DFT code", "energy_above_hull_meV_per_atom": 38, "magnetic_order": "none"}, "notes_on_the_results": {"notes": ["Within 1.5 eV of the Fermi level the density of states, per eV and atom and averaged over about 0.1 eV, is highest (0.48) at +0.70 eV. Within 1.5 eV of the Fermi level it is lowest (0.35) at −1.35 eV."]}, "run_times": {"this_property": ["Our DFT code, r²SCAN single point with density of states (20 atoms, 192 k-points, 588-point k-mesh for the density of states): 58 s on 16 vCPUs (AMD EPYC)."]}}